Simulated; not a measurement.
{"formula": "SrNiF4", "space_group": "Cmc2_1", "property": "dielectric response", "method": {"name": "r²SCAN+U (U = 2.4 eV on Ni) finite displacements for the vibrations and the Born charges, by forces and Berry phases, and HSE06 perturbation theory for the electronic permittivity, at 0 K, in its magnetic order and averaged over that order's domains", "program": "dft", "known_error": "In our tests of this method on magnetic insulators in which HSE06 gave a value, most of them with a U, the electronic permittivity was typically 5% from the measured one (12 crystals, whose mean errors reached 10%), and the static one typically 7% (15, many measured at room temperature, whose mean errors reached 21%)."}, "notes": ["Perturbation theory here doesn't take r²SCAN with spin, so the electronic permittivity is HSE06's, on the same structure.", "The indices and the reflectance, at normal incidence, hold well below the gap and above the vibrations, and the polarisability is by Clausius and Mossotti's relation. A single permittivity is a mean over directions, and the single index and the reflectance follow from the mean electronic permittivity. The principal indices are listed lowest first, and the birefringence is their spread.", "Tensors have x along a and y in the plane of a and b, and a Born tensor is that of the atom at its site's listed position, with a row for each direction of the field. An element's sites are numbered in the structure's order.", "The listed frequencies are harmonic, at Γ and transverse, with each degenerate set given once. Stability away from Γ wasn't calculated.", "The static permittivity is for a cell that keeps its shape, so it leaves out any part from a piezoelectric strain.", "The remaining notes are on the crystal's structure and ground state.", "In our tests on five chlorides and bromides, the gap in r²SCAN with a U was up to 1.5 eV too narrow. We have tested no fluoride, whose gap may be several eV too narrow.", "r²SCAN+U can choose the wrong magnetic order, or give one to a crystal that really has none."], "structure": {"cell": {"a": 4, "b": 14.393, "c": 5.588}, "sites": [["Sr", "4a", 0, 0.1558, 0], ["Ni", "4a", 0, 0.4129, 0.0545], ["F", "4a", 0, 0.0863, 0.5695], ["F", "4a", 0, 0.2962, 0.2499], ["F", "4a", 0, 0.3364, 0.7624], ["F", "4a", 0, 0.4656, 0.3906]], "relaxed_in": "r²SCAN+U (U = 2.4 eV on Ni)", "starting_structure": "a calculated one from the Materials Project"}, "values": {"static_permittivity": 9.57, "electronic_permittivity": 2.28, "ionic_permittivity": 7.29, "refractive_index": 1.51, "principal_refractive_indices": [1.489, 1.511, 1.527], "birefringence": 0.038, "reflectance_below_the_gap": 0.041, "electronic_polarisability_Å3_per_formula_unit": 5.74, "static_permittivity_tensor": [[6.85, 0, 0], [0, 14.5, 0], [0, 0, 7.34]], "electronic_permittivity_tensor": [[2.33, 0, 0], [0, 2.22, 0], [0, 0, 2.28]], "born_charges_e": [{"site": "Sr", "mean": 2.48, "tensor": [[2.64, 0, 0], [0, 2.3, 0.19], [0, 0.16, 2.49]]}, {"site": "Ni", "mean": 2.07, "tensor": [[2.1, 0, 0], [0, 2.0, -0.01], [0, -0.06, 2.1]]}, {"site": "F1", "mean": -1.12, "tensor": [[-1.74, 0, 0], [0, -0.72, -0.08], [0, -0.08, -0.9]]}, {"site": "F2", "mean": -1.17, "tensor": [[-1.05, 0, 0], [0, -1.34, -0.02], [0, -0.02, -1.12]]}, {"site": "F3", "mean": -1.15, "tensor": [[-1.11, 0, 0], [0, -0.99, -0.17], [0, -0.17, -1.35]]}, {"site": "F4", "mean": -1.1, "tensor": [[-0.84, 0, 0], [0, -1.25, -0.33], [0, -0.35, -1.21]]}], "infrared_active_frequencies_cm-1": [60, 92, 113, 116, 120, 162, 177, 183, 186, 205, 211, 216, 243, 252, 253, 273, 275, 283, 307, 341, 350, 389, 427, 449, 462, 463, 508], "permittivity_that_each_adds": [3.13, 0.3, 0.35, 0.5, 0.24, 0.25, 0.1, 0.32, 0.0, 0.05, 0.0, 0.01, 0.01, 0.72, 0.13, 0.07, 0.09, 0.07, 0.33, 0.06, 0.01, 0.17, 0.04, 0.06, 0.07, 0.17, 0.03], "other_optical_frequencies_cm-1": [97, 155, 183, 224, 290, 461], "highest_polar_longitudinal_frequency_cm-1": 535}, "ground_state": {"method": "r²SCAN+U", "program": "dft", "energy_above_hull_meV_per_atom": 14, "magnetic_order": "antiferromagnetic"}, "notes_on_the_results": {"notes": ["Of the 7.29 that the ions add to the mean permittivity, 3.13 comes from the vibration at 60 cm⁻¹ (kinetic energy 56% Sr and 35% F) and 0.72 from that at 252 cm⁻¹ (74% F and 21% Ni). The polar vibrations' mean frequency, weighted by what each adds and taken over inverse squares, is 84 cm⁻¹.", "The lowest optical vibration's kinetic energy is 56% Sr and 35% F, and the highest one's 94% F.", "For comparison, the crystal was relaxed again and calculated wholly in PBEsol, with a U of 6.2 eV on Ni. Its volume there is 0.2% smaller. Its gap on the k-mesh is then 5.41 eV. That gives a mean electronic permittivity of 2.47 and a static one of 10.4, with the lowest vibration at 60 cm⁻¹. That relaxation, and any run in PBEsol with phonons or Berry phases, count in this record's times, but not in its values."]}, "run_times": {"this_property": ["r²SCAN+U finite-difference Γ-point phonons with their ground state (24 atoms, 36 k-points, spin-polarised): 3.8 min on 16 vCPUs (AMD EPYC).", "r²SCAN+U single point with Berry-phase polarisation, 37 runs (24 atoms, 36 k-points, spin-polarised): 8 to 65 s each on 16 vCPUs, summing to 24 min.", "HSE06 single point (24 atoms, 8 k-points, spin-polarised): 49 s on 16 vCPUs (Intel Xeon).", "HSE06 DFPT permittivity and Born charges with their ground state (24 atoms, 8 k-points, further k-points of its own for the field's response, spin-polarised): 8.8 min on 16 vCPUs (Intel Xeon).", "PBEsol+U single point (24 atoms, 36 k-points, spin-polarised): 24 s on 4 vCPUs (AMD EPYC).", "PBEsol+U single point (24 atoms, 120 k-points, spin-polarised): 18 s on 16 vCPUs (AMD EPYC).", "PBEsol+U relaxation (24 atoms, 36 k-points, spin-polarised, 5 steps): 17 s on 16 vCPUs (AMD EPYC).", "PBEsol+U single point with band energies, 2 runs (24 atoms, 120 k-points, spin-polarised): 29 s (bands at 28 k-points) and 60 s (bands at 91 k-points) on 16 vCPUs (AMD EPYC).", "PBEsol+U DFPT Γ-point phonons, permittivity and Born charges with their ground state (24 atoms, 36 k-points, further k-points of its own for the field's response, spin-polarised): 1.7 min on 16 vCPUs (AMD EPYC).", "Together these used 11 vCPU-hours."]}}